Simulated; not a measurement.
{"formula": "Sr5ZnGa6S15", "space_group": "Ama2", "property": "band gap", "method": {"name": "HSE06, without phonons or spin–orbit coupling, but for the values that name the coupling", "program": "dft", "known_error": "In our tests on 150 semiconductors to which it gave 1 to 4 eV, HSE06 missed the measured gap by 0.3 eV on average, and was up to about 1 eV too narrow in ionic ones."}, "values": {"band_gap_eV": 3.61, "gap_type": "direct", "valence_top_at": "Γ", "conduction_bottom_at": "Γ", "least_direct_gap_eV": 3.61, "band_gap_with_spin_orbit_eV": 3.59}, "structure": {"cell": {"a": 22.425, "b": 18.333, "c": 6.209}, "sites": [["Sr", "4b", 0.25, 0.1507, 0], ["Sr", "8c", 0.111, 0.365, 0.0829], ["Sr", "8c", 0.112, 0.1484, 0.533], ["Zn", "4a", 0, 0, 0.0684], ["Ga", "4b", 0.25, 0.3055, 0.4685], ["Ga", "4b", 0.25, 0.4682, 0.1266], ["Ga", "8c", 0.0285, 0.1937, 0.0105], ["Ga", "8c", 0.1597, 0.4657, 0.6057], ["S", "4b", 0.25, 0.0058, 0.2698], ["S", "4b", 0.25, 0.1835, 0.5057], ["S", "4b", 0.25, 0.3449, 0.1094], ["S", "8c", 0.0014, 0.0962, 0.8228], ["S", "8c", 0.0051, 0.3039, 0.8559], ["S", "8c", 0.0834, 0.0027, 0.3034], ["S", "8c", 0.1289, 0.2013, 0.0522], ["S", "8c", 0.1582, 0.3428, 0.5858], ["S", "8c", 0.1677, 0.018, 0.7752]], "relaxed_in": "r²SCAN", "starting_structure": "a calculated one from the Open Quantum Materials Database"}, "ground_state": {"method": "r²SCAN", "program": "dft", "energy_above_hull_meV_per_atom": 28, "band_gap_eV": 3.01, "magnetic_order": "none"}, "notes_on_the_results": {"notes": ["The gap with spin–orbit coupling is HSE06's, less the 0.02 eV that the coupling takes from the gap in r²SCAN on this structure."]}, "run_times": {"this_property": ["HSE06 single point with band energies (54 atoms, 5 k-points, bands at 5 k-points): 1.8 min on 32 vCPUs (Intel Xeon).", "r²SCAN+SOC single point with band energies (54 atoms, 12 k-points, with a search for the band edges over many further k-points): 17 min on 16 vCPUs (Intel Xeon).", "Together these used 5.4 vCPU-hours.", "Of these, the runs added for a study of the band edges with spin–orbit coupling (methods run: r²SCAN+SOC) used 4.5 vCPU-hours.", "A calculation may also rest on runs that weren't added for it."]}}